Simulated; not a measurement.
{"formula": "Y2Si2O7", "space_group": "C2/m", "property": "point defect", "of": {"defect": "Y vacancy"}, "method": {"name": "r²SCAN supercell at one k-point, searched from several starting structures in PBEsol, corrected for its size, and set against HSE06's band edges", "program": "VASP 6.6.1, with our DFT code for the band edges and the permittivity, and pydefect 0.10.1 for the correction", "known_error": "This sort of defect wasn't checked systematically, but donors' levels deeper than 0.1 eV were 0.4 eV from measured ones on average, and anion vacancies' 0.6 eV; formation energies were 0.5 eV off for Schottky and Frenkel pairs, nearly all in halides, and a like calculation of neutral oxygen vacancies was 0.8 eV off."}, "notes": ["Charges from +3 to −3 were calculated, in a supercell of 66 atoms whose images lie 9.5 Å apart. There, at one mean-value k-point, away from Γ, VASP relaxed 56 defect structures with PBEsol, and then, with r²SCAN, the best at each charge that the defect held. A relaxation stops, often at its first step in the second functional, once it is predicted to gain under 4 meV more in the first or 8 meV in the second, and that gain is counted. One that runs out of steps may have up to 50 meV left. The size correction (after Kumagai and Oba) uses a static permittivity of 8.1 to 9.4 by axis.", "The remaining notes are on the crystal's structure and ground state.", "The gap in r²SCAN is typically 20 to 30% too narrow, by our tests."], "caution": "Some of these results are doubtful; see the notes after them.", "structure": {"cell": {"a": 6.884, "b": 8.992, "c": 4.732, "beta": 101.8}, "sites": [["Y", "4g", 0, 0.3065, 0], ["Si", "4i", 0.2179, 0, 0.4128], ["O", "2c", 0, 0, 0.5], ["O", "4i", 0.3798, 0, 0.7144], ["O", "8j", 0.2357, 0.1489, 0.2224]], "relaxed_in": "r²SCAN", "starting_structure": "a measured one from the Crystallography Open Database"}, "values": {"stable_charges": null, "transition_levels": null, "formation_energy_with_fermi_level_at_valence_band_top_eV": null, "formation_energy_with_fermi_level_in_mid_gap_eV": null}, "ground_state": {"method": "r²SCAN", "program": "our DFT code", "energy_above_hull_meV_per_atom": 0, "magnetic_order": "none"}, "notes_on_the_results": {"notes": ["The band edges are HSE06's, by our DFT code, 6.6 eV apart. Aligned by the mean electrostatic potential, HSE06's valence-band top lies 0.82 eV below r²SCAN's, and its conduction-band bottom 0.33 eV above r²SCAN's, whose gap is 5.44 eV with the supercell's settings. Unless it is said below, a deep level stays put while those edges move, so its depth changes by that edge's shift.", "The defect's levels aren't settled, since at a charge of +3 and +1 the whole cell rearranged. Started from the same rearrangement, the perfect supercell gains nothing that matters in PBEsol, so the rearrangement is the defect's own, and reaches too far for this cell.", "The study goes on without counting those runs of the defect, so none of the numbers below is settled. As the Fermi level rises through the gap, the defect's charge goes from 0 to −1, then −2, then −3. (0/−1) isn't settled: at a charge of 0, a further hole may well be held like the one before it, but this method can't show by how much. (−1/−2) isn't settled: at a charge of −1, a further hole may well be held like the one before it, but this method can't show by how much. (−2/−3) lies 2.91 eV above the valence-band top and 3.68 eV below the conduction-band bottom: its hole traps itself on a single O (one with 1 Si and 1 Y neighbours). That comes from the closed shell's own orbital, counted from the band edge, which avoids the self-interaction that spreads such a carrier. This level moves with that edge, so HSE06's shift is no part of its depth. It isn't known whether the defect can turn positive.", "At a charge of −3, its 6 nearest O (at first 2.25 to 2.32 Å away) move by 0.1 to 0.8 Å outwards. At a charge of −2 the defect has the trapped hole. 75% of its orbital is on one O, with 13% on another O nearby. The first O's bond to Si, of 1.58 Å, lengthens by 0.08 Å, and its bond to Y, of 2.10 Å, lengthens by 0.25 Å. The O moves 0.19 Å relative to those neighbours.", "Formation energy, not settled: 2.63 eV with the Fermi level in mid-gap (9.11 eV or less at the valence-band top and −7.26 eV at the conduction-band bottom), under the conditions of growth that favour the defect most, with a chemical potential, counted from the element at 0 K, of −8.57 eV for Y, in equilibrium with O₂ gas at 1000 K and 1 bar and solid SiO₂ from the Materials Project. Under the conditions that favour it least, it costs 5.59 eV more. Where the energy is below zero, the defect would form until it had moved the Fermi level.", "At a charge of −2 the defect can capture an electron from the conduction-band bottom, which frees 3.68 eV. Its luminescence isn't settled, since its levels aren't, so these numbers are only for information. The atoms then move, by 2.9 amu^½ Å in mass-weighted distance, and give 1.53 eV to phonons, so the emission peaks at 2.15 eV. Of that relaxation, 0.45 eV is the correction for the cell's size, mostly for the ions' polarisation beyond it. The motion and its forces are only those within the cell. By the forces that set off that motion, the phonons' mean energy is 72 meV, and so the Huang–Rhys factor is 21. That makes the band 0.78 eV wide at half its height in the cold, and 0.83 eV at 300 K. The two states' parabolas cross 0.76 eV up, which is the classical barrier to capture without light. Any error in HSE06's gap passes into these energies.", "At a charge of +3, +1 and −1 at least one starting structure didn't settle, or rearranged the whole cell, and is left out. At a charge of −1 or above, the vacancy's holes can bond the anions around it in many ways. So further starting structures brought those anions together, or moved one towards the empty site. The most promising new structures, if any, were also relaxed in r²SCAN, and count where it finds them clearly lower. A still lower one isn't ruled out.", "These further numbers aren't settled. States at a charge of 0 and −1 aren't counted, since this method can't put a further, loosely held hole on the same footing as the trapped first one. A state at a charge of +1 isn't counted, since the whole cell rearranged. If they are counted, then by r²SCAN's own states, at +3, +2, +1, 0, −1, −2 and −3, without the trapped one, the metastable (0/−1) lies 0.56 eV above the valence-band top, (+1/−1) lies 1.26 eV above the valence-band top and (−1/−2) lies 1.77 eV above the valence-band top. A carrier in a wide orbital is counted from its band edge there, and moves with it from r²SCAN to HSE06. The energy of so spread a hole depends on the cell. At its one k-point, the perfect crystal's highest filled level lies 0.11 eV below the valence-band top."]}, "run_times": {"this_property": ["Our DFT code, r²SCAN single point (11 atoms, 75 k-points): 4 s on 4 vCPUs (AMD EPYC).", "Our DFT code, HSE06 single point with band energies (11 atoms, 36 k-points, bands at 2 k-points): 18 s on 16 vCPUs (AMD EPYC).", "Our DFT code, r²SCAN single point with band energies (11 atoms, 150 k-points, bands at 4 k-points): 4 s on 4 vCPUs (AMD EPYC).", "Our DFT code, r²SCAN DFPT Γ-point phonons, permittivity and Born charges with their ground state (11 atoms, 75 k-points, further k-points of its own for the field's response): 20 s on 16 vCPUs (AMD EPYC).", "pydefect, finite-size charge corrections, 72 runs: 2 to 4 s each on 4 vCPUs, summing to 3.0 min.", "Its runs, timed or not, include those on the perfect crystal, and any on an element, but not those behind its hull of competing phases."]}}